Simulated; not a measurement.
{"formula": "V3O7(OH)", "space_group": "P2_1/m", "property": "spin–orbit splittings at the band edges", "method": {"name": "r²SCAN with spin–orbit coupling", "program": "dft", "known_error": "In our tests on 11 semiconductors with no atom heavier than tellurium, r²SCAN's split-off energies were typically 5% under the measured ones (in Carrier and Wei, arXiv:cond-mat/0403409), while its gaps are usually too narrow, and its spin splittings have had only one test against measurement (Sakano et al., arXiv:1205.3005)."}, "notes": ["The bands, and so the gap, were made self-consistent with spin–orbit coupling, with no atom moved.", "The crystal has an inversion, which with time reversal keeps every level twofold, so no band's spins are split.", "Coordinates of k are in the reciprocal axes of the conventional cell.", "The remaining notes are on the crystal's structure and ground state.", "In our tests on thirteen oxides of pentavalent V, the gap in r²SCAN was from 13% narrower than the measured one to 30% wider, and more often wider."], "structure": {"cell": {"a": 6.379, "b": 3.558, "c": 11.952, "beta": 104.4}, "sites": [["V", "2e", 0.1499, 0.25, 0.4197], ["V", "2e", 0.2589, 0.25, 0.6851], ["V", "2e", 0.3003, 0.25, 0.9634], ["O", "2e", 0.0938, 0.25, 0.8279], ["O", "2e", 0.171, 0.25, 0.0589], ["O", "2e", 0.279, 0.25, 0.3238], ["O", "2e", 0.3498, 0.25, 0.5578], ["O", "2e", 0.4709, 0.25, 0.789], ["O", "2e", 0.6133, 0.25, 0.0435], ["O", "2e", 0.8383, 0.25, 0.3252], ["O", "2e", 0.9314, 0.25, 0.5701], ["H", "2e", 0.9397, 0.25, 0.8237]], "relaxed_in": "r²SCAN+rVV10", "starting_structure": "a calculated one from the Open Quantum Materials Database"}, "values": {"r²SCAN_gap_without_the_coupling_eV": 2.24, "r²SCAN_gap_with_the_coupling_eV": 2.24, "valence_top_at": "near k = (0.5, 0.44, −0.5)", "conduction_bottom_at": "zone-boundary point k = (0.5, 0, 0)", "valence_spin_splitting_meV": 0, "valence_spin_splitting_coefficient_α_eV_Å": 0, "conduction_spin_splitting_meV": 0, "conduction_spin_splitting_coefficient_α_eV_Å": 0}, "ground_state": {"method": "r²SCAN+rVV10", "program": "dft", "energy_above_hull_meV_per_atom": 27, "magnetic_order": "none"}, "notes_on_the_results": {"notes": ["Without the coupling, neither edge is a threefold level that lies clear of the other bands, so no split-off energy is given."]}, "run_times": {"this_property": ["r²SCAN single point (24 atoms, 40 k-points): 17 s on 4 vCPUs (Intel Xeon).", "r²SCAN single point (24 atoms, 144 k-points): 13 s on 16 vCPUs (Intel Xeon).", "r²SCAN single point with band energies, 2 runs (24 atoms, 40 k-points): 11 s (bands at 47 k-points) and 19 s (bands at 101 k-points) on 16 vCPUs (Intel Xeon).", "r²SCAN+SOC single point with band energies (24 atoms, 40 k-points, with a search for the band edges over many further k-points): 33 s on 16 vCPUs (Intel Xeon).", "Together these used 21 vCPU-minutes."]}}